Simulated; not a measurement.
{"formula": "Ti3IrAl2N", "space_group": "Fd-3m", "property": "optical response and colour of a metal", "method": {"name": "r²SCAN", "program": "dft", "known_error": "In our tests on 21 metals, its reflectance near 633 nm missed the measured one by 4 percentage points in the median, but by 19 to 28 in copper, TiN and AuAl₂, and in an earlier test by 38 in VN."}, "notes": ["The spectrum is that of independent particles, without local fields or spin–orbit coupling. The free electrons' damping isn't calculated, but taken as 0.1 eV. The transitions between bands are smeared by 0.1 eV, and their lifetimes, which would smooth peaks and dips, are left out.", "A reflectance is a flat surface's at normal incidence, and the colour is that of its mirror reflection in daylight. They and ε are means over polarisations. The film is free-standing and has that mean ε, and the sunlight is AM1.5G. The sphere is far smaller than the wavelength, and a value for a range is a mean over photon energy.", "The lowest plasmon is taken as the first energy at which ε₁ rises through zero with an ε₂ under 2, or under 5 if that zero is sharp. The strongest peak of energy loss can lie far higher. Over 8 eV ε₁ often grazes zero, so the plasmon can be many eV wide, and another zero could have counted. Its energy hasn't been tested against measurement."], "structure": {"origin_choice": 2, "cell": {"a": 11.477}, "sites": [["Ti", "48f", 0.4405, 0.125, 0.125], ["Ir", "16c", 0, 0, 0], ["Al", "32e", 0.2098, 0.2098, 0.2098], ["N", "16d", 0.5, 0.5, 0.5]], "relaxed_in": "r²SCAN", "starting_structure": "a guess, made by putting other elements into another crystal's structure, and relaxing or resizing it with learned potentials"}, "values": {"unscreened_plasma_energy_of_free_electrons_eV": 2.39, "lowest_plasmon_eV": 19.23, "interband_onset_eV": null, "reflectance_percent": {"450 nm": 45, "550 nm": 49, "633 nm": 55, "650 nm": 56}, "permittivity_at_633_nm": {"ε1": -2.9, "ε2": 17}, "interband_ε2": {"0.5 eV": 93, "0.75 eV": 54, "1 eV": 39, "1.25 eV": 27, "1.5 eV": 23, "2 eV": 17, "3 eV": 12, "5 eV": 9.8}, "plasmonic_quality_−ε1/ε2_at_633_nm": 0.16, "colour_CIELAB": {"L*": 76, "a*": 1, "b*": 5, "C*": 5}, "sunlight_absorbed_by_an_opaque_piece_percent": 43, "daylight_through_a_10_nm_film_percent": 29, "absorption_of_a_small_sphere_in_water_um2_per_um3": {"400 to 700 nm": 18, "700 to 1350 nm": 5.5}, "mean_interband_ε2_from_800_to_2500_nm": 42}, "ground_state": {"method": "r²SCAN", "program": "dft", "energy_above_hull_meV_per_atom": 0, "magnetic_order": "none"}, "notes_on_the_results": {"notes": ["The mean ε₁ first rises through zero at 0.21 eV, but with an ε₂ of 164 that is too damped to count as a plasmon. The lowest zero that is sharp, or has little loss, is the plasmon at 19.23 eV.", "The mean ε₂ of the transitions between bands is already over 1 at 0.3 eV, the lowest energy that is looked at, so no onset is given. A clear window, in which it stays under 1 just above the plasmon, is looked for only where the plasmon lies under 5 eV.", "The absorption of a small sphere of it in water has no strong, clear peak between 0.5 and 5 eV, but rises to 43 μm² per μm³ by 5 eV. The sphere's plasmon needs ε₁ near −3.5 and a small ε₂."]}, "run_times": {"this_property": ["r²SCAN single point with independent-particle optics (28 atoms, 6×6×6 k-mesh, 329 bands, k·p interpolation between the k-points): 2.1 min on 4 vCPUs (AMD EPYC)."]}}